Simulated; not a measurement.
{"formula": "InGa3N4", "space_group": "Cm", "property": "core-level shift in X-ray photoemission", "of": {"line": "In 3d", "reference": "indium, in space group 139"}, "method": {"name": "r²SCAN without spin–orbit coupling, with a core electron taken out of one atom in a supercell of 64 atoms, and the valence electrons relaxed (ΔSCF). Our own script subtracts the reference crystal's result", "program": "VASP 6.6.1, with our DFT code and pydefect 0.10.1 for a charged supercell's images", "known_error": "In our tests on 31 lines of mostly covalent crystals with a gap and no oxygen or halogen, it missed the measured shifts by 0.3 eV on average, usually too high, and by about 0.9 in diamond, AlN and ZnS, while in ionic oxides most shifts were about 1 eV too high."}, "notes": ["The hole leaves the supercell charged. The screening part includes a correction of +0.36 eV for its periodic images, with the electrons' permittivity of 5.9 to 6.2 that our DFT code gives in r²SCAN.", "Counted from the valence band's top, as the known error's measurements of such crystals are too, a shift tells as much of that top as of the atom's charge. Counted from the Fermi level, as most spectra are, the line would lie higher by up to that top's real distance from the conduction band. The top is r²SCAN's, whose error differs between kinds of state, so a small shift between two crystals with unlike tops may be the functional's.", "A positive shift is a higher binding energy than the reference's. The initial-state part is from the level's depth in the ground state, and the screening part is positive where the hole is screened less well than in the reference. Satellites, vibrations and surfaces are left out.", "The level's depth is from the crystal's own cell, and the screening part from two runs of the supercell with the same settings, with the hole and without. There the hole's atom is a species of its own, and the others may have softer PAW files.", "The reference was calculated at its measured structure.", "The remaining notes are on the crystal's structure and ground state.", "The gap in r²SCAN is typically 20 to 30% too narrow, by our tests."], "values": {"binding_energy_from_the_valence_band_top_eV": 442.99, "binding_energy_shift_eV": -0.91, "initial_state_part_eV": -2.1, "screening_part_eV": 1.19, "counted_from": "the valence band's top", "reference_counted_from": "the Fermi level"}, "structure": {"cell": {"a": 12.063, "b": 3.266, "c": 5.681, "beta": 117.8}, "sites": [["In", "2a", 0, 0, 0], ["Ga", "2a", 0.2459, 0, 0.5812], ["Ga", "2a", 0.4981, 0, 0.5038], ["Ga", "2a", 0.7542, 0, 0.0913], ["N", "2a", 0.1994, 0, 0.1997], ["N", "2a", 0.4265, 0, 0.7427], ["N", "2a", 0.6864, 0, 0.6925], ["N", "2a", 0.9374, 0, 0.2919]], "relaxed_in": "r²SCAN", "starting_structure": "an ordered model of a disordered alloy, made by putting other elements into a structure from the Materials Project or the Crystallography Open Database and relaxing it with the learned potential PET-OMat"}, "ground_state": {"method": "r²SCAN", "program": "our DFT code", "energy_above_hull_meV_per_atom": 55, "magnetic_order": "none"}, "run_times": {"this_property": ["Our DFT code, r²SCAN DFPT permittivity and Born charges with their ground state (8 atoms, 200 k-points, 1,080-point k-mesh for the density and further k-points of its own for the field's response): 48 s on 16 vCPUs (AMD EPYC).", "pydefect, image-charge correction: 2 s on 4 vCPUs (AMD EPYC).", "Its runs, timed or not, include those on its reference."]}}